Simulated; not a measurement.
{"formula": "LiCuRuF6", "space_group": "Pc", "property": "electric field gradients and quadrupole couplings", "method": {"name": "r²SCAN", "program": "dft", "known_error": "In our tests on 74 crystals, none a known magnet or with a U, 83 quadrupole couplings lay typically 10% from the measured ones, but small ones can be far off, and in four salts with nearly degenerate d orbitals Fe's Mössbauer splittings were mostly 1.6 to 3 times too large."}, "notes": ["The gradients are for atoms at rest. Vzz is the tensor's principal value of largest size. A coupling is the size of eQVzz/h, for the isotope's tabulated quadrupole moment Q (Stone, IAEA, INDC(NDS)-0833, 2021). A site's number counts its element's sites in the structure's order.", "The gradients are those of the magnetic state, whose order, uneven filling of the orbitals or slight distortion can give a site a gradient or an asymmetry that the structure's symmetry forbids. Where it makes a site's atoms differ, the largest is given. An NQR line leaves out the hyperfine field of that order, which would split it.", "The remaining notes are on the crystal's structure and ground state.", "r²SCAN can choose the wrong magnetic order, or give one to a crystal that really has none."], "caution": "Some of these results are doubtful; see the notes after them.", "structure": {"cell": {"a": 4.644, "b": 4.602, "c": 10.365, "beta": 114.15}, "sites": [["Li", "2a", 0, 0.2353, 0], ["Cu", "2a", 0.3278, 0.2509, 0.3315], ["Ru", "2a", 0.6641, 0.2637, 0.6672], ["F", "2a", 0.0188, 0.4571, 0.833], ["F", "2a", 0.3181, 0.0658, 0.5015], ["F", "2a", 0.3501, 0.4482, 0.1684], ["F", "2a", 0.6332, 0.043, 0.8277], ["F", "2a", 0.7044, 0.48, 0.5139], ["F", "2a", 0.9627, 0.0202, 0.1573]], "relaxed_in": "r²SCAN", "starting_structure": "a calculated one from the Alexandria database"}, "values": {"sites": {"Li": {"Vzz_1e21_V_per_m2": 0.073, "asymmetry": 0.71, "isotope": "7Li", "quadrupole_coupling_size_MHz": 0.07, "highest_NQR_line_MHz": 0.038}, "Cu": {"Vzz_1e21_V_per_m2": -19.0, "asymmetry": 0.07, "Vzz_axis": "towards a neighbouring F", "isotope": "63Cu", "quadrupole_coupling_size_MHz": 101, "highest_NQR_line_MHz": 50.6}, "Ru": {"Vzz_1e21_V_per_m2": -16.7, "asymmetry": 0.22, "isotope": "101Ru", "quadrupole_coupling_size_MHz": 186, "highest_NQR_line_MHz": 55.3}, "F1": {"Vzz_1e21_V_per_m2": 12.5, "asymmetry": 0.66}, "F2": {"Vzz_1e21_V_per_m2": -11.3, "asymmetry": 0.9}, "F3": {"Vzz_1e21_V_per_m2": 11.4, "asymmetry": 0.57}, "F4": {"Vzz_1e21_V_per_m2": 11.9, "asymmetry": 0.45}, "F5": {"Vzz_1e21_V_per_m2": 12.6, "asymmetry": 0.17}, "F6": {"Vzz_1e21_V_per_m2": 12.6, "asymmetry": 0.32}}}, "ground_state": {"method": "r²SCAN", "program": "dft", "energy_above_hull_meV_per_atom": 14, "magnetic_order": "ferromagnetic", "kind_of_order_is_decided_in_this_method": false}, "notes_on_the_results": {"notes": ["Among the atoms of Cu, Vzz lies along 2 different directions.", "By Löwdin's projections, Cu's d orbitals hold 9.31 electrons, and dxy + dx²−y² − (dxz + dyz)/2 − dz² is −0.61, with z along the axis of Vzz. These counts move charge from anions to cations, so they compare only between sites with like neighbours, and to about 0.03 electron. A positive imbalance makes Vzz more positive, but uneven p orbitals, which aren't counted, often outweigh it.", "Where the asymmetry is near 1, Vzz's sign and axis say little.", "The remaining notes are on the crystal's structure and ground state.", "The crystal's relaxation began in space group P4_2nm with 18 atoms in the primitive cell, and didn't keep that symmetry.", "The magnetic order is undecided, since an order that lay near or below parallel spins in rougher runs has no final run on this structure.", "Without a U, the gap in r²SCAN of a compound with moments on an open d shell can be several times too narrow.", "The ground state leaves out spin–orbit coupling, which is strong on Ru, and can change or remove the moments, and with them the order and any gap."]}, "run_times": {"this_property": ["r²SCAN single point with electric field gradients (36 atoms, 128 k-points, spin-polarised): 3.4 min on 16 vCPUs (Intel Xeon).", "r²SCAN single point (36 atoms, 128 k-points, spin-polarised): 5.9 min on 16 vCPUs (Intel Xeon).", "Together these used 2.5 vCPU-hours."]}}